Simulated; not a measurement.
{"formula": "BaSnO3", "space_group": "Pm-3m", "property": "infrared spectrum", "method": {"name": "r²SCAN, from the harmonic vibrations at Γ and the Born charges", "program": "dft", "known_error": "In our tests of r²SCAN on 200 measured infrared and Raman lines of 41 crystals, half of the frequencies were within 1.6% and nine in ten within 7%, soft ones worst, but no intensity was compared with a measurement."}, "notes": ["By symmetry, the optical modes are 3T1u, seen in infrared spectra alone; and T2u, seen in neither.", "Only a few kinds of bond are examined in naming a mode's motion, so it may also stretch others.", "The lines are at their harmonic, transverse frequencies. Stability away from Γ wasn't calculated. Intensities are areas, averaged over directions and for a mole of the formula as it's written. A relative one has the largest as 100, and is null where symmetry forbids the line. Only the main shares of the kinetic energy are given.", "The values leave out spin–orbit coupling.", "The remaining notes are on the crystal's structure and ground state.", "The gap of an oxide of Zn, Cd, In or tetravalent Sn in r²SCAN is often half the real one."], "values": {"infrared_active_lines": 3, "strongest_line_cm-1": 247, "its_intensity_km_per_mol": 2074, "total_intensity_km_per_mol": 4039, "highest_polar_longitudinal_frequency_cm-1": 710, "lines": [{"frequency_cm-1": 132, "symmetry": "T1u", "relative_intensity": 17, "raman_active": false, "kinetic_energy": "Ba 55%, Sn 30%, O 15%"}, {"frequency_cm-1": 230, "symmetry": "T2u", "relative_intensity": null, "raman_active": false, "kinetic_energy": "O 100%"}, {"frequency_cm-1": 247, "symmetry": "T1u", "relative_intensity": 100, "raman_active": false, "kinetic_energy": "O 74%, Sn 26%"}, {"frequency_cm-1": 615, "symmetry": "T1u", "relative_intensity": 78, "raman_active": false, "kinetic_energy": "O 95%", "motion": "stretches Sn–O"}]}, "structure": {"cell": {"a": 4.131}, "sites": [["Ba", "1a", 0, 0, 0], ["Sn", "1b", 0.5, 0.5, 0.5], ["O", "3c", 0, 0.5, 0.5]], "relaxed_in": "r²SCAN", "starting_structure": "a calculated one from the Open Quantum Materials Database"}, "ground_state": {"method": "r²SCAN", "program": "dft", "energy_above_hull_meV_per_atom": 0, "magnetic_order": "none"}, "notes_on_the_results": {"notes": ["The Born charges, as means over directions and each element's atoms, are 2.74 for Ba, 4.44 for Sn and −2.39 for O. A line's dipole needn't follow from the mean Born charges, since their principal values run from −3.35 to −1.92 for O. A flat surface's strongest phonon polariton, at which the permittivity is −1, lies at 690 cm⁻¹, and most of its motion is that of lines of higher frequency than the one at 247 cm⁻¹.", "The remaining notes are on the crystal's structure and ground state.", "The crystal's relaxation began in space group Imma with 10 atoms in the primitive cell, and ended within 0.03 Å of the higher symmetry of space group Pm-3m."]}, "run_times": {"this_property": ["r²SCAN DFPT Γ-point phonons, permittivity and Born charges with their ground state (5 atoms, 256 k-points, further k-points of its own for the field's response): 22 s on 4 vCPUs (AMD EPYC)."]}}